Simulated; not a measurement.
{"formula": "KTlPuBr6", "space_group": "P-31c", "property": "relaxed structure and formation energy", "method": {"name": "r²SCAN+rVV10", "program": "dft", "known_error": "On compounds of Pa to Cm in our tests, with or without rVV10, it missed over 50 measured formation enthalpies by 0.07 to 0.08 eV per atom and 147 volumes by 2.2% on average."}, "notes": ["A learned potential took the relaxation's first steps, and DFT finished it. No distortion of lower symmetry was looked for, except any that an order of spins or orbitals brings, so the crystal may be unstable against one.", "The values with spin–orbit coupling rest on a further run, with no atom moved and the spins started along c. All the others leave it out. With Pa to Cm we haven't tested the coupling's effect on the formation energy against measurement, and it can differ much between functionals and between programs.", "The hull is built from a list of measured and predicted phases of these elements, in the same method. Most of those were relaxed by a learned potential and then loosely by DFT, which in a few left the potential's cell as it was.", "In our tests the cohesive energies of Th to Cm missed by up to 1 eV per atom.", "Without spin–orbit coupling, which lowers free atoms of Tl, Pb, Bi and Po, the cohesive energy is too high.", "The density takes Pu's mass number as 244.", "The formation energy is relative to bcc K, hcp Tl, distorted δ-Pu (not its usual form, antiferromagnetic in r²SCAN+rVV10, unlike the real metal) and solid Br₂.", "Our list of phases has no other structure of this formula, so none was compared.", "A partly filled 5f shell has several states in r²SCAN, and a calculation can end in one that is up to 0.1 eV per atom above the lowest, with another gap and another ranking of the magnetic orders.", "The moments on plutonium are the spins alone, without the orbital moment, which opposes the spin and is usually as large or larger. The real moments on plutonium, and their order, may be quite different, or they may vanish. With five 5f electrons plutonium's real moment is about 1 μB at most, and with six it is zero, so a larger spin here doesn't mean a larger real moment.", "Plutonium has no stable isotope, so this crystal is radioactive.", "r²SCAN+rVV10 can choose the wrong magnetic order, or give one to a crystal that really has none."], "caution": "Some of these results are doubtful; see the notes after them.", "structure": {"cell": {"a": 7.95, "c": 12.466}, "sites": [["K", "2c", "1/3", "2/3", 0.25], ["Tl", "2b", 0, 0, 0], ["Pu", "2d", "2/3", "1/3", 0.25], ["Br", "12i", 0.0465, 0.3816, 0.6242]], "relaxed_in": "r²SCAN+rVV10", "before_relaxation": {"source": "a calculated one from the Alexandria database", "space_group": "P-31c", "cell": {"a": 8.042, "c": 13.203}, "sites": [["K", "2c", "1/3", "2/3", 0.25], ["Tl", "2b", 0, 0, 0], ["Pu", "2d", "2/3", "1/3", 0.25], ["Br", "12i", 0.0519, 0.3846, 0.6287]]}}, "values": {"formation_energy_eV_per_atom": -1.529, "energy_above_hull_meV_per_atom": 50, "cohesive_energy_eV_per_atom": 3.29, "band_gap_eV": 0.74, "gap_is_direct": false, "least_direct_gap_eV": 0.81, "density_g_per_cm3": 4.71, "volume_Å3_per_atom": 37.91, "magnetic_order": "ferromagnetic", "kind_of_order_is_decided_in_this_method": false, "net_moment_μB_per_formula_unit": 4.0, "formation_energy_with_spin_orbit_eV_per_atom": -1.518, "band_gap_with_spin_orbit_eV": 0.76, "dimensions_of_bonding": 3, "is_polar": false, "nearest_neighbours_Å": {"Pu–Br": 2.76, "K–Br": 3.25, "Tl–Br": 3.26}, "neighbours": {"K": "6 Br at 3.25 Å [KBr₆ octahedron, angles 73 to 99°]", "Tl": "6 Br at 3.26 Å [TlBr₆ octahedron, angles 81 to 99°]", "Pu": "6 Br at 2.76 Å [PuBr₆ octahedron]", "Br": "1 Pu at 2.76 Å, 1 K at 3.25 Å and 1 Tl at 3.26 Å"}, "lowest_mixture_of_other_formulas": [{"formula": "K2PuBr6", "space_group": "P2_1/c", "share_of_atoms": 0.5, "formation_energy_eV_per_atom": -1.814, "structure_is_from": "Alexandria"}, {"formula": "Tl2PuBr6", "space_group": "P2_1/c", "share_of_atoms": 0.5, "formation_energy_eV_per_atom": -1.346, "structure_is_from": "Alexandria"}], "energy_above_that_mixture_meV_per_atom": 50}, "notes_on_the_results": {"notes": ["Through its 6 Br, Tl shares corners with 6 Pu. Through its 6 Br, Pu shares corners with 6 Tl. That count leaves out K.", "The magnetic order is undecided, since the lowest states are too close to rank with confidence.", "A distortion to a lower symmetry strains the crystal by up to 1.2% and shifts atoms by up to 0.04 Å, which is averaged out in the structure that is given.", "The band gap runs from the top of the valence bands at Γ in the minority spin to the bottom of the conduction bands at M in the other. The least direct gap within one spin lies at Γ. r²SCAN puts the filled 5f levels of plutonium too high and the empty ones too low, so the real gap may be much wider than r²SCAN's, as it was by 1.5 to 2 eV in our tests of three dioxides.", "Spin–orbit coupling changes the gap by at most a third, and on average narrows the direct gaps by under a third of the least one, so the bands are taken not to be inverted by it."]}, "run_times": {"relaxation_and_ground_state": ["The learned potential PET-OMat, first guess at the structure, which DFT may not use (18 atoms): 13 s on 4 vCPUs (Intel Xeon).", "r²SCAN+rVV10 single point (18 atoms, 18 k-points, spin-polarised): 3.4 min on 4 vCPUs (Intel Xeon).", "r²SCAN+rVV10 single point, 10 runs (spin-polarised): from 36 s (18 atoms, 32 k-points, light settings) to 4.8 min (36 atoms, 16 k-points, light settings) on 16 vCPUs, summing to 25 min.", "r²SCAN+rVV10 relaxation, 8 runs (spin-polarised): from 84 s (18 atoms, 75 k-points, 2 steps) to 30 min (36 atoms, 16 k-points, 12 steps) on 16 vCPUs, summing to 96 min.", "r²SCAN+rVV10 single point with band energies, 3 runs (18 atoms, spin-polarised): from 1.9 min (18 k-points, bands at 17 k-points) to 5.9 min (75 k-points, bands at 145 k-points) on 16 vCPUs (Intel Xeon), summing to 13 min.", "r²SCAN+rVV10+SOC single point with band energies, 2 runs (18 atoms, 18 k-points): 13 min (bands at 17 k-points) and 89 min (with a search for the band edges over many further k-points) on 16 vCPUs (Intel Xeon).", "Together these used 63 vCPU-hours."]}}